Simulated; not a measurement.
{"material": "amorphous In₁₃Ge₁₀Se₆₁Te₁₆", "nominal_atomic_percent": {"Ge": 10.0, "In": 13.0, "Se": 61.0, "Te": 16.0}, "how_its_cells_were_made": "A learned potential (a NEP) cooled 6 melts of about 100 atoms (starting temperature 1200 K) at 0.7 K/ps, under 0.3 GPa, and another, PET-MAD, annealed them. VASP, in r²SCAN+rVV10 without spin, then relaxed each glass's atoms and volume at 0 K. The melts were cooled under a load, which was chosen to bring six trial glasses near their measured densities. So fast a quench leaves more disorder than a real glass has, and the composition may really crystallise or unmix.", "cell": "Number 5 of 6. One cell's values scatter about the glass's.", "atoms_in_the_cell": {"Ge": 10, "In": 12, "Se": 60, "Te": 16}, "structure": {"method": "A learned potential's quench, last relaxed in r²SCAN+rVV10 by our DFT code.", "cubic_cell_side_angstrom": 14.339, "positions_angstrom": {"Ge": [[2.06, 5.36, 5.98], [10.99, 10.23, 13.39], [2.16, 7.52, 12.23], [5.39, 8.47, 6.14], [14.31, 2.53, 1.73], [2.91, 2.27, 2.65], [5.13, 13.76, 2.71], [11.13, 0.22, 6.87], [7.42, 5.59, 0.85], [12.99, 7.27, 12.58]], "In": [[9.62, 8.15, 5.63], [13.1, 6.48, 4.69], [0.77, 3.99, 11.84], [7.21, 11.17, 4.13], [9.49, 8.1, 1.81], [10.32, 8.79, 9.69], [8.76, 7.13, 12.39], [1.78, 8.9, 4.82], [8.91, 2.18, 0.45], [11.2, 2.33, 4.17], [6.93, 6.66, 8.44], [4.59, 12.83, 6.27]], "Se": [[10.84, 0.98, 1.84], [13.77, 5.35, 13.65], [7.13, 3.5, 1.82], [7.21, 6.96, 5.77], [4.24, 8.76, 4.12], [1.41, 7.54, 7.08], [11.64, 12.19, 0.25], [10.51, 13.21, 5.01], [11.94, 13.13, 8.63], [9.15, 1.45, 7.41], [10.15, 6.66, 7.8], [2.31, 12.2, 11.54], [0.19, 8.37, 11.14], [6.25, 6.15, 13.09], [6.1, 11.73, 1.87], [12.34, 3.77, 2.3], [4.46, 1.01, 7.25], [7.74, 8.42, 10.27], [11.44, 10.7, 11.14], [1.59, 7.6, 0.24], [12.23, 11.12, 7.46], [13.98, 11.53, 13.29], [6.92, 7.4, 2.23], [7.92, 14.18, 14.18], [4.27, 3.22, 4.39], [7.18, 13.51, 5.49], [6.49, 10.52, 6.6], [0.23, 4.35, 4.99], [13.89, 1.27, 14.05], [13.6, 4.97, 8.63], [0.96, 1.03, 3.31], [3.24, 11.39, 7.93], [13.66, 2.97, 9.92], [0.14, 7.96, 3.07], [12.3, 8.55, 0.15], [13.37, 7.67, 7.04], [4.28, 0.96, 1.12], [1.61, 1.75, 12.97], [5.13, 14.28, 9.82], [2.98, 4.25, 7.88], [0.67, 11.19, 5.14], [11.16, 6.66, 11.16], [6.77, 0.75, 3.83], [9.7, 5.82, 0.22], [3.33, 13.03, 4.02], [6.7, 4.14, 8.61], [1.84, 3.99, 1.42], [4.04, 8.9, 11.75], [2.81, 5.47, 11.26], [8.06, 12.22, 10.7], [9.98, 10.31, 7.51], [3.08, 13.01, 13.54], [4.46, 7.68, 8.11], [9.09, 3.02, 5.49], [12.8, 1.73, 6.16], [12.52, 13.22, 3.76], [10.62, 6.49, 3.81], [8.78, 9.55, 13.87], [3.83, 5.53, 4.3], [9.55, 10.06, 3.68]], "Te": [[4.48, 2.17, 10.97], [1.29, 14.29, 10.37], [8.74, 0.32, 10.21], [1.04, 11.97, 0.91], [9.39, 13.13, 1.62], [13.25, 10.73, 3.36], [8.47, 3.9, 10.46], [1.08, 12.72, 8.04], [6.64, 2.84, 12.39], [5.73, 12.55, 11.71], [5.32, 8.51, 13.94], [2.12, 1.86, 7.58], [2.83, 9.67, 1.06], [11.43, 4.43, 7.3], [11.08, 0.62, 11.64], [10.6, 3.12, 12.77]]}}, "density": {"method": "The volume that VASP's r²SCAN+rVV10 gave after the learned potential's quench.", "known_error": "It was about 4% under the measured density in 32 chalcogenide glasses and films.", "g_per_cm3": 5.0}, "thermal_conductivity": {"method": "Calculated by the harmonic theory of Allen and Feldman, in r²SCAN+rVV10 without spin, by our plane-wave PAW DFT code. That relaxed the cell's atoms again at its volume, to 0.003 eV/Å, and found its force constants by perturbation theory, at 300 eV and Γ. They were interpolated to 4×4×4 wavevectors. The long-ranged forces of the Born charges are left out in this cell, where the filled and empty levels at that k-point, which may be a defect's, lie within 0.5 eV, and the levels there are smeared by 0.05 eV. A mode's diffusivity sums its couplings to the others by the heat flux, and we gave that sum's delta function a Gaussian's standard deviation of 0.36 meV, which is four spacings of the lower half of the modes. The modes have Bose–Einstein statistics, and the structure is frozen at every temperature. Anharmonicity, the long free paths of sound waves, any electrons' heat and a film's interfaces are left out.", "known_error": "It usually reads low, and it failed its check on changes. For about 35 chalcogenide glasses and films at room temperature, it gave a median of about 0.75 of the measured value, and 0.6 to 1.15 for eight in ten. Most bulk selenides read about 0.7, as did Ge₂Sb₂Te₅, the best-measured film, while one laboratory's films and two Te-rich glasses mostly read high. It followed the changes among bulk Ge–Ga–Se glasses, but among like tellurides it did worse than assuming none. Other temperatures are unchecked, and many such glasses soften or crystallise below 600 K.", "at_300_k_w_per_m_k": 0.148, "along_x_y_and_z_at_300_k_w_per_m_k": [0.149, 0.15, 0.145], "by_temperature_w_per_m_k": {"100 K": 0.138, "150 K": 0.144, "200 K": 0.146, "250 K": 0.148, "300 K": 0.148, "400 K": 0.149, "500 K": 0.149, "600 K": 0.149}}, "run_times": ["r²SCAN+rVV10 relaxation, perturbation theory and Allen–Feldman sums in our DFT code (98 atoms): 955 s on 16 vCPUs (AMD EPYC)."]}